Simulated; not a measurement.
{"formula": "YH3", "space_group": "P-3c1", "property": "a calculation that gave no result", "of": {"calculation": "the study of a defect", "settings": {"put": "vacancy", "on": "H", "light": true}}, "method": {"name": "the study of a defect, for the crystal as relaxed in r²SCAN", "program": "dft"}, "caution": "The crystal's structure or ground state is in some doubt; see the notes after the results.", "structure": {"cell": {"a": 6.333, "c": 6.608}, "sites": [["Y", "6f", 0.3374, 0, 0.25], ["H", "2a", 0, 0, 0.25], ["H", "4d", "1/3", "2/3", 0.1887], ["H", "12g", 0.0315, 0.3526, 0.9091]], "relaxed_in": "r²SCAN", "starting_structure": "a measured one, of the deuterated compound, from the Crystallography Open Database"}, "ground_state": {"method": "r²SCAN", "program": "dft", "energy_above_hull_meV_per_atom": 0, "magnetic_order": "none"}, "notes_on_the_results": {"notes": ["Across so narrow a gap the permittivity is found on a coarse k-mesh, and there a polar vibration is imaginary, at 156i cm⁻¹. Either the crystal would distort or that mesh is too coarse.", "The remaining notes are on the crystal's structure and ground state.", "In r²SCAN, a gap as narrow as this crystal's is often half the real one, or less."]}, "run_times": {"this_calculation": ["r²SCAN single point (24 atoms, 4×4×4 k-mesh): 8 s on 4 vCPUs (Intel Xeon).", "HSE06 single point (24 atoms, 100 k-points): 38 s on 16 vCPUs (Intel Xeon).", "HSE06 single point with band energies (24 atoms, 100 k-points, bands at 4 k-points): 2.5 min on 16 vCPUs (Intel Xeon).", "r²SCAN DFPT permittivity and Born charges with their ground state (24 atoms, 48 k-points): 66 s on 16 vCPUs (Intel Xeon).", "r²SCAN DFPT Γ-point phonons with their ground state (24 atoms, 48 k-points): 5.3 min on 16 vCPUs (Intel Xeon).", "Together these used 2.6 vCPU-hours."]}}